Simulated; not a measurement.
{"material": "amorphous Ti₀.₆Be₀.₄O₁.₁₆N₀.₂₉ on 4H-SiC", "family": "amorphous insulators on GaN and silicon carbide", "design": {"channel": "4H-SiC", "host": "Ti", "guest": "Be", "share": 0.4, "nitrogen": 0.2}, "what": "one periodic stack of amorphous Ti₀.₆Be₀.₄O₁.₁₆N₀.₂₉ and 4H-SiC(0001), with two interfaces", "formula": "Be18Ti27C120H24N16O60Si120", "method": "Quenched from the melt with the learned potential PET-MAD, and partly relaxed in r²SCAN with the channel's inner planes held. The barriers use this stack's line-up, HSE06 edges for the channel, and dielectric-dependent PBE0 edges for the vibrating glass. The channel is two mirrored halves, whose backs are capped with hydrogen and face each other across a gap.", "check_against_measurements": {"summary": "Barriers for holes were compared with 18 photoemission values from three groups, mostly of simple oxides on GaN. A change of insulator within one group's values was 0.63 eV off, against 1.03 eV for predicting no change, but among the metal oxides alone it was hardly better than predicting no change. Barriers for electrons failed the same check (1.6 eV off, no better than no change), and oxynitrides, the interface's own dipole and the other properties are unchecked.", "properties": {"barrier for holes": {"bar": "missed, with an error in a change of 0.63 eV, where 0.5 was allowed and predicting no change gives 1.03", "least_change_taken_as_resolved": "0.65 eV"}}, "failed": {"barrier for electrons": "an error in a change of 1.63 eV, against a bar of 0.50 and 1.60 for predicting no change"}}, "known_limit": "Against 12 measured cases on GaN and SiC, ten of this method's conduction edges were within about 0.8 eV, as often high as low. MgO's was about 3 eV too low, and that of an oxide of Al and Ti 1.5 eV too high. So a change in the barrier for electrons between insulators was no better than predicting none.", "caveats": ["By our own rule, a cell is partly crystallised if its cations' strongest Bragg peak is over half a perfect crystal's. Glassy ones have 0.15 to 0.4 of it, and some lie between.", "The hybrid's gaps of these glasses can miss those of real films by about 2 eV either way. Silica's is 9.9 eV against a measured 8.9 (Afanas'ev and Stesmans, 2000), and MgO's barriers on GaN are 2.3 eV for holes and 0.1 for electrons, against a measured 1.2 and 2.8 (Supardan and colleagues, 2019)."], "quench_ps": 14.4, "partly_crystallised": false, "strongest_bragg_peak_of_the_cations": 0.221, "barriers_ev": {"electrons": -1.069, "holes": 1.637}, "r2scan_gap_at_one_k_point_ev": 1.487, "largest_force_left_ev_angstrom": 0.136, "structure_from_learned_potential": {"lattice_angstrom": [[9.228, 5.328, 0.0], [-9.228, 5.328, 0.0], [0.0, 0.0, 43.841]], "sites_fractional": [["Si", 0.0023, 0.5004, 0.6268], ["Si", 0.1681, 0.8368, 0.6257], ["Si", 0.0012, 0.0024, 0.6249], ["Si", 0.1588, 0.3294, 0.625], ["Si", 0.3345, 0.6676, 0.6268], ["Si", 0.3333, 0.171, 0.624], ["Si", 0.5001, 0.5041, 0.6245], ["Si", 0.6645, 0.8343, 0.6269], ["Si", 0.496, 0.0018, 0.6253], ["Si", 0.667, 0.3418, 0.6239], ["Si", 0.833, 0.6698, 0.6245], ["Si", 0.8301, 0.1749, 0.6259], ["C", 0.168, 0.6695, 0.6122], ["C", 0.331, 0.0028, 0.6104], ["C", 0.1656, 0.1678, 0.6101], ["C", 0.3296, 0.4981, 0.6117], ["C", 0.4995, 0.8357, 0.6112], ["C", 0.4995, 0.3373, 0.6104], ["C", 0.6669, 0.6699, 0.6101], ["C", 0.8326, 0.0044, 0.6131], ["C", 0.6632, 0.1702, 0.6112], ["C", 0.8366, 0.5045, 0.6108], ["C", 0.0005, 0.8353, 0.6111], ["C", 0.9977, 0.3342, 0.61], ["Si", 0.1671, 0.6671, 0.5685], ["Si", 0.3327, 0.0001, 0.5676], ["Si", 0.1663, 0.1669, 0.5674], ["Si", 0.3325, 0.4997, 0.5682], ["Si", 0.4998, 0.8335, 0.5683], ["Si", 0.4999, 0.3341, 0.5674], ["Si", 0.6666, 0.6674, 0.5676], ["Si", 0.8329, 0.0009, 0.5686], ["Si", 0.6662, 0.1671, 0.5679], ["Si", 0.8343, 0.5008, 0.5678], ["Si", 0.0002, 0.8335, 0.5678], ["Si", 0.9996, 0.3335, 0.5676], ["C", 0.1667, 0.5, 0.5534], ["C", 0.3333, 0.8333, 0.5534], ["C", 0.1667, 1.0, 0.5534], ["C", 0.3333, 0.3333, 0.5534], ["C", 0.5, 0.6667, 0.5534], ["C", 0.5, 0.1667, 0.5534], ["C", 0.6667, 0.5, 0.5534], ["C", 0.8333, 0.8333, 0.5534], ["C", 0.6667, 1.0, 0.5534], ["C", 0.8333, 0.3333, 0.5534], ["C", 0.0, 0.6667, 0.5534], ["C", 0.0, 0.1667, 0.5534], ["Si", 0.1667, 0.5, 0.5102], ["Si", 0.3333, 0.8333, 0.5102], ["Si", 0.1667, 1.0, 0.5102], ["Si", 0.3333, 0.3333, 0.5102], ["Si", 0.5, 0.6667, 0.5102], ["Si", 0.5, 0.1667, 0.5102], ["Si", 0.6667, 0.5, 0.5102], ["Si", 0.8333, 0.8333, 0.5102], ["Si", 0.6667, 1.0, 0.5102], ["Si", 0.8333, 0.3333, 0.5102], ["Si", 0.0, 0.6667, 0.5102], ["Si", 0.0, 0.1667, 0.5102], ["C", 0.1667, 0.6667, 0.4958], ["C", 0.3333, 0.0, 0.4958], ["C", 0.1667, 0.1667, 0.4958], ["C", 0.3333, 0.5, 0.4958], ["C", 0.5, 0.8333, 0.4958], ["C", 0.5, 0.3333, 0.4958], ["C", 0.6667, 0.6667, 0.4958], ["C", 0.8333, 0.0, 0.4958], ["C", 0.6667, 0.1667, 0.4958], ["C", 0.8333, 0.5, 0.4958], ["C", 0.0, 0.8333, 0.4958], ["C", 0.0, 0.3333, 0.4958], ["Si", 0.1667, 0.6667, 0.4528], ["Si", 0.3333, 0.0, 0.4528], ["Si", 0.1667, 0.1667, 0.4528], ["Si", 0.3333, 0.5, 0.4528], ["Si", 0.5, 0.8333, 0.4528], ["Si", 0.5, 0.3333, 0.4528], ["Si", 0.6667, 0.6667, 0.4528], ["Si", 0.8333, 0.0, 0.4528], ["Si", 0.6667, 0.1667, 0.4528], ["Si", 0.8333, 0.5, 0.4528], ["Si", 0.0, 0.8333, 0.4528], ["Si", 0.0, 0.3333, 0.4528], ["C", 1.0, 0.5, 0.4385], ["C", 0.1667, 0.8333, 0.4385], ["C", 0.0, 0.0, 0.4385], ["C", 0.1667, 0.3333, 0.4385], ["C", 0.3333, 0.6667, 0.4385], ["C", 0.3333, 0.1667, 0.4385], ["C", 0.5, 0.5, 0.4385], ["C", 0.6667, 0.8333, 0.4385], ["C", 0.5, 1.0, 0.4385], ["C", 0.6667, 0.3333, 0.4385], ["C", 0.8333, 0.6667, 0.4385], ["C", 0.8333, 0.1667, 0.4385], ["Si", 1.0, 0.5, 0.3954], ["Si", 0.1667, 0.8333, 0.3954], ["Si", 0.0, 0.0, 0.3954], ["Si", 0.1667, 0.3333, 0.3954], ["Si", 0.3333, 0.6667, 0.3954], ["Si", 0.3333, 0.1667, 0.3954], ["Si", 0.5, 0.5, 0.3954], ["Si", 0.6667, 0.8333, 0.3954], ["Si", 0.5, 1.0, 0.3954], ["Si", 0.6667, 0.3333, 0.3954], ["Si", 0.8333, 0.6667, 0.3954], ["Si", 0.8333, 0.1667, 0.3954], ["C", 0.1667, 0.6667, 0.381], ["C", 0.3333, 0.0, 0.381], ["C", 0.1667, 0.1667, 0.381], ["C", 0.3333, 0.5, 0.381], ["C", 0.5, 0.8333, 0.381], ["C", 0.5, 0.3333, 0.381], ["C", 0.6667, 0.6667, 0.381], ["C", 0.8333, 0.0, 0.381], ["C", 0.6667, 0.1667, 0.381], ["C", 0.8333, 0.5, 0.381], ["C", 0.0, 0.8333, 0.381], ["C", 0.0, 0.3333, 0.381], ["H", 0.1667, 0.6667, 0.3566], ["H", 0.3333, 0.0, 0.3566], ["H", 0.1667, 0.1667, 0.3566], ["H", 0.3333, 0.5, 0.3566], ["H", 0.5, 0.8333, 0.3566], ["H", 0.5, 0.3333, 0.3566], ["H", 0.6667, 0.6667, 0.3566], ["H", 0.8333, 0.0, 0.3566], ["H", 0.6667, 0.1667, 0.3566], ["H", 0.8333, 0.5, 0.3566], ["H", 0.0, 0.8333, 0.3566], ["H", 0.0, 0.3333, 0.3566], ["Si", 0.004, 0.5076, 0.9993], ["Si", 0.1661, 0.8354, 0.0015], ["Si", 0.9986, 0.9985, 0.0001], ["Si", 0.1659, 0.3309, 0.999], ["Si", 0.3298, 0.6657, 0.999], ["Si", 0.3329, 0.1683, 0.9974], ["Si", 0.4946, 0.4969, 0.0021], ["Si", 0.6673, 0.8355, 0.0026], ["Si", 0.4948, 0.9976, 0.999], ["Si", 0.6665, 0.3326, 0.999], ["Si", 0.833, 0.666, 0.0019], ["Si", 0.8313, 0.1618, 0.9984], ["C", 0.1676, 0.6692, 0.0154], ["C", 0.3325, 0.0032, 0.0144], ["C", 0.167, 0.1653, 0.0137], ["C", 0.3302, 0.4992, 0.0146], ["C", 0.4983, 0.8322, 0.0139], ["C", 0.4996, 0.3318, 0.0137], ["C", 0.665, 0.6654, 0.0149], ["C", 0.8334, 0.0008, 0.0156], ["C", 0.6657, 0.1651, 0.0128], ["C", 0.8329, 0.4989, 0.014], ["C", 0.998, 0.8319, 0.0151], ["C", 0.9976, 0.3337, 0.0122], ["Si", 0.1671, 0.667, 0.0577], ["Si", 0.3332, 0.0011, 0.0572], ["Si", 0.1672, 0.1663, 0.0568], ["Si", 0.3323, 0.4998, 0.0574], ["Si", 0.4992, 0.8332, 0.0572], ["Si", 0.4994, 0.3321, 0.0571], ["Si", 0.6665, 0.6665, 0.058], ["Si", 0.8336, 0.0009, 0.0579], ["Si", 0.6666, 0.1663, 0.0566], ["Si", 0.8334, 0.4995, 0.0574], ["Si", 0.9998, 0.8332, 0.0578], ["Si", 0.9994, 0.3333, 0.0564], ["C", 0.1667, 0.5, 0.0717], ["C", 0.3333, 0.8333, 0.0717], ["C", 0.1667, 1.0, 0.0717], ["C", 0.3333, 0.3333, 0.0717], ["C", 0.5, 0.6667, 0.0717], ["C", 0.5, 0.1667, 0.0717], ["C", 0.6667, 0.5, 0.0717], ["C", 0.8333, 0.8333, 0.0717], ["C", 0.6667, 1.0, 0.0717], ["C", 0.8333, 0.3333, 0.0717], ["C", 0.0, 0.6667, 0.0717], ["C", 0.0, 0.1667, 0.0717], ["Si", 0.1667, 0.5, 0.1149], ["Si", 0.3333, 0.8333, 0.1149], ["Si", 0.1667, 1.0, 0.1149], ["Si", 0.3333, 0.3333, 0.1149], ["Si", 0.5, 0.6667, 0.1149], ["Si", 0.5, 0.1667, 0.1149], ["Si", 0.6667, 0.5, 0.1149], ["Si", 0.8333, 0.8333, 0.1149], ["Si", 0.6667, 1.0, 0.1149], ["Si", 0.8333, 0.3333, 0.1149], ["Si", 0.0, 0.6667, 0.1149], ["Si", 0.0, 0.1667, 0.1149], ["C", 0.1667, 0.6667, 0.1292], ["C", 0.3333, 0.0, 0.1292], ["C", 0.1667, 0.1667, 0.1292], ["C", 0.3333, 0.5, 0.1292], ["C", 0.5, 0.8333, 0.1292], ["C", 0.5, 0.3333, 0.1292], ["C", 0.6667, 0.6667, 0.1292], ["C", 0.8333, 0.0, 0.1292], ["C", 0.6667, 0.1667, 0.1292], ["C", 0.8333, 0.5, 0.1292], ["C", 0.0, 0.8333, 0.1292], ["C", 0.0, 0.3333, 0.1292], ["Si", 0.1667, 0.6667, 0.1723], ["Si", 0.3333, 0.0, 0.1723], ["Si", 0.1667, 0.1667, 0.1723], ["Si", 0.3333, 0.5, 0.1723], ["Si", 0.5, 0.8333, 0.1723], ["Si", 0.5, 0.3333, 0.1723], ["Si", 0.6667, 0.6667, 0.1723], ["Si", 0.8333, 0.0, 0.1723], ["Si", 0.6667, 0.1667, 0.1723], ["Si", 0.8333, 0.5, 0.1723], ["Si", 0.0, 0.8333, 0.1723], ["Si", 0.0, 0.3333, 0.1723], ["C", 1.0, 0.5, 0.1865], ["C", 0.1667, 0.8333, 0.1865], ["C", 0.0, 0.0, 0.1865], ["C", 0.1667, 0.3333, 0.1865], ["C", 0.3333, 0.6667, 0.1865], ["C", 0.3333, 0.1667, 0.1865], ["C", 0.5, 0.5, 0.1865], ["C", 0.6667, 0.8333, 0.1865], ["C", 0.5, 1.0, 0.1865], ["C", 0.6667, 0.3333, 0.1865], ["C", 0.8333, 0.6667, 0.1865], ["C", 0.8333, 0.1667, 0.1865], ["Si", 1.0, 0.5, 0.2297], ["Si", 0.1667, 0.8333, 0.2297], ["Si", 0.0, 0.0, 0.2297], ["Si", 0.1667, 0.3333, 0.2297], ["Si", 0.3333, 0.6667, 0.2297], ["Si", 0.3333, 0.1667, 0.2297], ["Si", 0.5, 0.5, 0.2297], ["Si", 0.6667, 0.8333, 0.2297], ["Si", 0.5, 1.0, 0.2297], ["Si", 0.6667, 0.3333, 0.2297], ["Si", 0.8333, 0.6667, 0.2297], ["Si", 0.8333, 0.1667, 0.2297], ["C", 0.1667, 0.6667, 0.2441], ["C", 0.3333, 0.0, 0.2441], ["C", 0.1667, 0.1667, 0.2441], ["C", 0.3333, 0.5, 0.2441], ["C", 0.5, 0.8333, 0.2441], ["C", 0.5, 0.3333, 0.2441], ["C", 0.6667, 0.6667, 0.2441], ["C", 0.8333, 0.0, 0.2441], ["C", 0.6667, 0.1667, 0.2441], ["C", 0.8333, 0.5, 0.2441], ["C", 0.0, 0.8333, 0.2441], ["C", 0.0, 0.3333, 0.2441], ["H", 0.1667, 0.6667, 0.2685], ["H", 0.3333, 0.0, 0.2685], ["H", 0.1667, 0.1667, 0.2685], ["H", 0.3333, 0.5, 0.2685], ["H", 0.5, 0.8333, 0.2685], ["H", 0.5, 0.3333, 0.2685], ["H", 0.6667, 0.6667, 0.2685], ["H", 0.8333, 0.0, 0.2685], ["H", 0.6667, 0.1667, 0.2685], ["H", 0.8333, 0.5, 0.2685], ["H", 0.0, 0.8333, 0.2685], ["H", 0.0, 0.3333, 0.2685], ["Ti", 0.1486, 0.5565, 0.782], ["Ti", 0.3538, 0.7416, 0.7365], ["Be", 0.8435, 0.9821, 0.9511], ["O", 0.3436, 0.1798, 0.9595], ["O", 0.9787, 0.9872, 0.9638], ["Be", 0.7251, 0.2651, 0.6772], ["Ti", 0.0941, 0.3278, 0.8403], ["O", 0.0083, 0.5871, 0.8066], ["Be", 0.8058, 0.577, 0.7253], ["N", 0.6319, 0.6511, 0.9074], ["O", 0.519, 0.5201, 0.662], ["O", 0.1594, 0.995, 0.7127], ["O", 0.2044, 0.7456, 0.761], ["N", 0.0007, 0.3701, 0.7708], ["Ti", 0.7009, 0.3432, 0.9205], ["O", 0.8245, 0.6626, 0.9633], ["O", 0.498, 0.4789, 0.7592], ["N", 0.6531, 0.815, 0.6655], ["O", 0.4941, 0.8645, 0.7624], ["O", 0.5417, 0.6519, 0.8075], ["O", 0.2567, 0.5402, 0.7493], ["Ti", 0.4642, 0.5089, 0.884], ["O", 0.273, 0.3168, 0.8441], ["O", 0.0606, 0.5087, 0.8589], ["O", 0.4778, 0.1166, 0.8441], ["O", 0.8267, 0.2092, 0.6629], ["O", 0.3282, 0.1855, 0.6618], ["O", 0.7874, 0.65, 0.8088], ["O", 0.7936, 0.2418, 0.9089], ["Ti", 0.8531, 0.3467, 0.7416], ["O", 0.8701, 0.5076, 0.911], ["Be", 0.9999, 0.3398, 0.6773], ["Ti", 0.1114, 0.3023, 0.7452], ["O", 0.6674, 0.9986, 0.7139], ["Ti", 0.9151, 0.6677, 0.7839], ["O", 0.021, 0.5451, 0.9627], ["Ti", 0.9904, 0.6884, 0.9335], ["Ti", 0.6093, 0.8264, 0.7885], ["O", 0.4772, 0.0043, 0.6619], ["Be", 0.324, 0.9376, 0.9484], ["O", 0.4995, 0.6726, 0.7141], ["Ti", 0.3527, 0.1983, 0.9159], ["O", 0.3743, 0.6158, 0.873], ["O", 0.125, 0.2962, 0.6624], ["O", 0.2116, 0.82, 0.8553], ["Be", 0.1773, 0.6059, 0.9424], ["N", 0.5353, 0.3058, 0.8972], ["Be", 0.8545, 0.9676, 0.8334], ["N", 0.0295, 0.0979, 0.8294], ["N", 0.7995, 0.4914, 0.7566], ["O", 0.8149, 0.9892, 0.9151], ["Be", 0.663, 0.5182, 0.6755], ["O", 0.0295, 0.2707, 0.8795], ["O", 0.6938, 0.2563, 0.7117], ["Be", 0.6791, 0.6629, 0.8322], ["Be", 0.3879, 0.1654, 0.7858], ["Be", 0.9243, 0.4538, 0.8321], ["N", 0.3642, 0.9086, 0.7169], ["Be", 0.3369, 0.9156, 0.6798], ["O", 0.3137, 0.6594, 0.9624], ["Ti", 0.3437, 0.9545, 0.8268], ["O", 0.9938, 0.8688, 0.7703], ["O", 0.8305, 0.6684, 0.6624], ["N", 0.5488, 0.4955, 0.8479], ["O", 0.8229, 0.1259, 0.9614], ["O", 0.1402, 0.4703, 0.9205], ["Be", 0.5401, 0.5603, 0.7284], ["Ti", 0.5819, 0.3266, 0.8472], ["Ti", 0.5757, 0.0795, 0.7329], ["O", 0.1765, 0.8472, 0.664], ["O", 0.8817, 0.8832, 0.7136], ["Ti", 0.2592, 0.9622, 0.7448], ["O", 0.4023, 0.8184, 0.8214], ["Ti", 0.1686, 0.8918, 0.8906], ["N", 0.5097, 0.3204, 0.8024], ["O", 0.1556, 0.7157, 0.9158], ["O", 0.4714, 0.9868, 0.9627], ["Ti", 0.9935, 0.8238, 0.6903], ["O", 0.499, 0.5035, 0.9644], ["N", 0.2545, 0.0125, 0.7959], ["O", 0.7684, 0.403, 0.8459], ["O", 0.2095, 0.0865, 0.8806], ["O", 0.352, 0.6615, 0.6634], ["N", 0.4382, 0.153, 0.7505], ["Ti", 0.102, 0.0784, 0.7912], ["O", 0.2386, 0.2762, 0.7831], ["Ti", 0.8629, 0.1724, 0.7888], ["O", 0.1666, 0.8445, 0.9642], ["Ti", 0.9894, 0.4055, 0.8952], ["O", 0.6727, 0.3359, 0.9614], ["Be", 0.7988, 0.1188, 0.9258], ["O", 0.962, 0.6836, 0.7151], ["N", 0.7223, 0.1815, 0.765], ["Ti", 0.8064, 0.8305, 0.8925], ["Ti", 0.275, 0.6607, 0.8465], ["O", 0.7486, 0.9863, 0.81], ["N", 0.2344, 0.5157, 0.8164], ["O", 0.3217, 0.0, 0.9167], ["O", 0.0087, 0.4805, 0.663], ["Be", 0.4882, 0.6568, 0.6754], ["Be", 0.8944, 0.919, 0.7506], ["O", 0.1715, 0.3253, 0.9629], ["Ti", 0.6912, 0.8481, 0.7055], ["N", 0.9761, 0.1077, 0.7619], ["Be", 0.1732, 0.152, 0.8531], ["O", 0.9921, 0.3251, 0.7142], ["O", 0.9158, 0.2932, 0.824], ["Ti", 0.1804, 0.1622, 0.6853], ["O", 0.7219, 0.8257, 0.7585], ["N", 0.9786, 0.8145, 0.9054], ["O", 0.0207, 0.0014, 0.6625], ["O", 0.6845, 0.8351, 0.9645], ["N", 0.7771, 0.8205, 0.8527], ["O", 0.3178, 0.3591, 0.9106], ["Be", 0.2154, 0.3844, 0.932], ["O", 0.6721, 0.3642, 0.6616], ["Ti", 0.6521, 0.658, 0.9483], ["Ti", 0.4112, 0.4401, 0.8088], ["Ti", 0.5806, 0.3662, 0.7621], ["O", 0.6596, 0.5405, 0.7111], ["O", 0.2308, 0.2815, 0.7169]]}, "structure_after_r2scan": {"lattice_angstrom": [[9.228, 5.328, 0.0], [-9.228, 5.328, 0.0], [0.0, 0.0, 43.841]], "sites_fractional": [["Si", 0.0033, 0.4991, 0.6264], ["Si", 0.169, 0.835, 0.6254], ["Si", 0.0021, 0.0007, 0.6247], ["Si", 0.1601, 0.3279, 0.6247], ["Si", 0.3355, 0.6662, 0.6269], ["Si", 0.3346, 0.1698, 0.6236], ["Si", 0.501, 0.5026, 0.6243], ["Si", 0.6656, 0.8329, 0.6265], ["Si", 0.4969, 0.0008, 0.6254], ["Si", 0.668, 0.3407, 0.6237], ["Si", 0.8348, 0.6686, 0.6241], ["Si", 0.8308, 0.173, 0.6253], ["C", 0.169, 0.6682, 0.6122], ["C", 0.332, 0.0017, 0.6105], ["C", 0.1665, 0.1664, 0.61], ["C", 0.3305, 0.4971, 0.6117], ["C", 0.5003, 0.8348, 0.6113], ["C", 0.5003, 0.3362, 0.6102], ["C", 0.668, 0.6686, 0.6101], ["C", 0.8338, 0.0032, 0.613], ["C", 0.6636, 0.1689, 0.6111], ["C", 0.8376, 0.5032, 0.6106], ["C", 0.0016, 0.8342, 0.611], ["C", 0.9988, 0.3331, 0.6098], ["Si", 0.1673, 0.6668, 0.5684], ["Si", 0.3328, 0.9999, 0.5676], ["Si", 0.1664, 0.1665, 0.5673], ["Si", 0.3325, 0.4994, 0.5681], ["Si", 0.5, 0.8334, 0.5683], ["Si", 0.5, 0.3339, 0.5673], ["Si", 0.6668, 0.6671, 0.5675], ["Si", 0.8331, 0.0006, 0.5685], ["Si", 0.666, 0.1668, 0.5678], ["Si", 0.8346, 0.5006, 0.5677], ["Si", 0.0004, 0.8332, 0.5677], ["Si", 0.9998, 0.3333, 0.5675], ["C", 0.1667, 0.5, 0.5534], ["C", 0.3333, 0.8333, 0.5534], ["C", 0.1667, 1.0, 0.5534], ["C", 0.3333, 0.3333, 0.5534], ["C", 0.5, 0.6667, 0.5534], ["C", 0.5, 0.1667, 0.5534], ["C", 0.6667, 0.5, 0.5534], ["C", 0.8333, 0.8333, 0.5534], ["C", 0.6667, 1.0, 0.5534], ["C", 0.8333, 0.3333, 0.5534], ["C", 0.0, 0.6667, 0.5534], ["C", 0.0, 0.1667, 0.5534], ["Si", 0.1667, 0.5, 0.5102], ["Si", 0.3333, 0.8333, 0.5102], ["Si", 0.1667, 1.0, 0.5102], ["Si", 0.3333, 0.3333, 0.5102], ["Si", 0.5, 0.6667, 0.5102], ["Si", 0.5, 0.1667, 0.5102], ["Si", 0.6667, 0.5, 0.5102], ["Si", 0.8333, 0.8333, 0.5102], ["Si", 0.6667, 1.0, 0.5102], ["Si", 0.8333, 0.3333, 0.5102], ["Si", 0.0, 0.6667, 0.5102], ["Si", 0.0, 0.1667, 0.5102], ["C", 0.1667, 0.6667, 0.4958], ["C", 0.3333, 0.0, 0.4958], ["C", 0.1667, 0.1667, 0.4958], ["C", 0.3333, 0.5, 0.4958], ["C", 0.5, 0.8333, 0.4958], ["C", 0.5, 0.3333, 0.4958], ["C", 0.6667, 0.6667, 0.4958], ["C", 0.8333, 0.0, 0.4958], ["C", 0.6667, 0.1667, 0.4958], ["C", 0.8333, 0.5, 0.4958], ["C", 0.0, 0.8333, 0.4958], ["C", 0.0, 0.3333, 0.4958], ["Si", 0.1667, 0.6667, 0.4528], ["Si", 0.3333, 0.0, 0.4528], ["Si", 0.1667, 0.1667, 0.4528], ["Si", 0.3333, 0.5, 0.4528], ["Si", 0.5, 0.8333, 0.4528], ["Si", 0.5, 0.3333, 0.4528], ["Si", 0.6667, 0.6667, 0.4528], ["Si", 0.8333, 0.0, 0.4528], ["Si", 0.6667, 0.1667, 0.4528], ["Si", 0.8333, 0.5, 0.4528], ["Si", 0.0, 0.8333, 0.4528], ["Si", 0.0, 0.3333, 0.4528], ["C", 1.0, 0.5, 0.4385], ["C", 0.1667, 0.8333, 0.4385], ["C", 0.0, 0.0, 0.4385], ["C", 0.1667, 0.3333, 0.4385], ["C", 0.3333, 0.6667, 0.4385], ["C", 0.3333, 0.1667, 0.4385], ["C", 0.5, 0.5, 0.4385], ["C", 0.6667, 0.8333, 0.4385], ["C", 0.5, 1.0, 0.4385], ["C", 0.6667, 0.3333, 0.4385], ["C", 0.8333, 0.6667, 0.4385], ["C", 0.8333, 0.1667, 0.4385], ["Si", 1.0, 0.5, 0.3954], ["Si", 0.1667, 0.8333, 0.3954], ["Si", 0.0, 0.0, 0.3954], ["Si", 0.1667, 0.3333, 0.3954], ["Si", 0.3333, 0.6667, 0.3954], ["Si", 0.3333, 0.1667, 0.3954], ["Si", 0.5, 0.5, 0.3954], ["Si", 0.6667, 0.8333, 0.3954], ["Si", 0.5, 1.0, 0.3954], ["Si", 0.6667, 0.3333, 0.3954], ["Si", 0.8333, 0.6667, 0.3954], ["Si", 0.8333, 0.1667, 0.3954], ["C", 0.1667, 0.6667, 0.381], ["C", 0.3333, 0.0, 0.381], ["C", 0.1667, 0.1667, 0.381], ["C", 0.3333, 0.5, 0.381], ["C", 0.5, 0.8333, 0.381], ["C", 0.5, 0.3333, 0.381], ["C", 0.6667, 0.6667, 0.381], ["C", 0.8333, 0.0, 0.381], ["C", 0.6667, 0.1667, 0.381], ["C", 0.8333, 0.5, 0.381], ["C", 0.0, 0.8333, 0.381], ["C", 0.0, 0.3333, 0.381], ["H", 0.1667, 0.6667, 0.3566], ["H", 0.3333, 0.0, 0.3566], ["H", 0.1667, 0.1667, 0.3566], ["H", 0.3333, 0.5, 0.3566], ["H", 0.5, 0.8333, 0.3566], ["H", 0.5, 0.3333, 0.3566], ["H", 0.6667, 0.6667, 0.3566], ["H", 0.8333, 0.0, 0.3566], ["H", 0.6667, 0.1667, 0.3566], ["H", 0.8333, 0.5, 0.3566], ["H", 0.0, 0.8333, 0.3566], ["H", 0.0, 0.3333, 0.3566], ["Si", 0.0047, 0.5058, 0.9994], ["Si", 0.1665, 0.8337, 0.0015], ["Si", 0.9988, 0.9969, 1.0], ["Si", 0.1661, 0.3293, 0.999], ["Si", 0.3303, 0.6643, 0.9992], ["Si", 0.333, 0.1663, 0.9976], ["Si", 0.4942, 0.4951, 0.0021], ["Si", 0.6672, 0.8346, 0.0026], ["Si", 0.4958, 0.9963, 0.9992], ["Si", 0.6675, 0.3315, 0.9995], ["Si", 0.8343, 0.6648, 0.002], ["Si", 0.8318, 0.1606, 0.9985], ["C", 0.168, 0.668, 0.0154], ["C", 0.3328, 0.0016, 0.0143], ["C", 0.1668, 0.1638, 0.0136], ["C", 0.3303, 0.4978, 0.0146], ["C", 0.4987, 0.8312, 0.014], ["C", 0.5, 0.3307, 0.0135], ["C", 0.6655, 0.6643, 0.0147], ["C", 0.8338, 0.9997, 0.0155], ["C", 0.6663, 0.1641, 0.0127], ["C", 0.8337, 0.4979, 0.014], ["C", 0.9989, 0.8311, 0.015], ["C", 0.9982, 0.3324, 0.0121], ["Si", 0.1671, 0.6668, 0.0577], ["Si", 0.3331, 0.0007, 0.0572], ["Si", 0.167, 0.1659, 0.0568], ["Si", 0.3323, 0.4995, 0.0574], ["Si", 0.4992, 0.8329, 0.0572], ["Si", 0.4994, 0.3319, 0.0571], ["Si", 0.6664, 0.6663, 0.0579], ["Si", 0.8336, 0.0006, 0.0578], ["Si", 0.6667, 0.166, 0.0567], ["Si", 0.8337, 0.4994, 0.0574], ["Si", 1.0, 0.8331, 0.0578], ["Si", 0.9994, 0.333, 0.0564], ["C", 0.1667, 0.5, 0.0717], ["C", 0.3333, 0.8333, 0.0717], ["C", 0.1667, 1.0, 0.0717], ["C", 0.3333, 0.3333, 0.0717], ["C", 0.5, 0.6667, 0.0717], ["C", 0.5, 0.1667, 0.0717], ["C", 0.6667, 0.5, 0.0717], ["C", 0.8333, 0.8333, 0.0717], ["C", 0.6667, 1.0, 0.0717], ["C", 0.8333, 0.3333, 0.0717], ["C", 0.0, 0.6667, 0.0717], ["C", 0.0, 0.1667, 0.0717], ["Si", 0.1667, 0.5, 0.1149], ["Si", 0.3333, 0.8333, 0.1149], ["Si", 0.1667, 1.0, 0.1149], ["Si", 0.3333, 0.3333, 0.1149], ["Si", 0.5, 0.6667, 0.1149], ["Si", 0.5, 0.1667, 0.1149], ["Si", 0.6667, 0.5, 0.1149], ["Si", 0.8333, 0.8333, 0.1149], ["Si", 0.6667, 1.0, 0.1149], ["Si", 0.8333, 0.3333, 0.1149], ["Si", 0.0, 0.6667, 0.1149], ["Si", 0.0, 0.1667, 0.1149], ["C", 0.1667, 0.6667, 0.1292], ["C", 0.3333, 0.0, 0.1292], ["C", 0.1667, 0.1667, 0.1292], ["C", 0.3333, 0.5, 0.1292], ["C", 0.5, 0.8333, 0.1292], ["C", 0.5, 0.3333, 0.1292], ["C", 0.6667, 0.6667, 0.1292], ["C", 0.8333, 0.0, 0.1292], ["C", 0.6667, 0.1667, 0.1292], ["C", 0.8333, 0.5, 0.1292], ["C", 0.0, 0.8333, 0.1292], ["C", 0.0, 0.3333, 0.1292], ["Si", 0.1667, 0.6667, 0.1723], ["Si", 0.3333, 0.0, 0.1723], ["Si", 0.1667, 0.1667, 0.1723], ["Si", 0.3333, 0.5, 0.1723], ["Si", 0.5, 0.8333, 0.1723], ["Si", 0.5, 0.3333, 0.1723], ["Si", 0.6667, 0.6667, 0.1723], ["Si", 0.8333, 0.0, 0.1723], ["Si", 0.6667, 0.1667, 0.1723], ["Si", 0.8333, 0.5, 0.1723], ["Si", 0.0, 0.8333, 0.1723], ["Si", 0.0, 0.3333, 0.1723], ["C", 1.0, 0.5, 0.1865], ["C", 0.1667, 0.8333, 0.1865], ["C", 0.0, 0.0, 0.1865], ["C", 0.1667, 0.3333, 0.1865], ["C", 0.3333, 0.6667, 0.1865], ["C", 0.3333, 0.1667, 0.1865], ["C", 0.5, 0.5, 0.1865], ["C", 0.6667, 0.8333, 0.1865], ["C", 0.5, 1.0, 0.1865], ["C", 0.6667, 0.3333, 0.1865], ["C", 0.8333, 0.6667, 0.1865], ["C", 0.8333, 0.1667, 0.1865], ["Si", 1.0, 0.5, 0.2297], ["Si", 0.1667, 0.8333, 0.2297], ["Si", 0.0, 0.0, 0.2297], ["Si", 0.1667, 0.3333, 0.2297], ["Si", 0.3333, 0.6667, 0.2297], ["Si", 0.3333, 0.1667, 0.2297], ["Si", 0.5, 0.5, 0.2297], ["Si", 0.6667, 0.8333, 0.2297], ["Si", 0.5, 1.0, 0.2297], ["Si", 0.6667, 0.3333, 0.2297], ["Si", 0.8333, 0.6667, 0.2297], ["Si", 0.8333, 0.1667, 0.2297], ["C", 0.1667, 0.6667, 0.2441], ["C", 0.3333, 0.0, 0.2441], ["C", 0.1667, 0.1667, 0.2441], ["C", 0.3333, 0.5, 0.2441], ["C", 0.5, 0.8333, 0.2441], ["C", 0.5, 0.3333, 0.2441], ["C", 0.6667, 0.6667, 0.2441], ["C", 0.8333, 0.0, 0.2441], ["C", 0.6667, 0.1667, 0.2441], ["C", 0.8333, 0.5, 0.2441], ["C", 0.0, 0.8333, 0.2441], ["C", 0.0, 0.3333, 0.2441], ["H", 0.1667, 0.6667, 0.2685], ["H", 0.3333, 0.0, 0.2685], ["H", 0.1667, 0.1667, 0.2685], ["H", 0.3333, 0.5, 0.2685], ["H", 0.5, 0.8333, 0.2685], ["H", 0.5, 0.3333, 0.2685], ["H", 0.6667, 0.6667, 0.2685], ["H", 0.8333, 0.0, 0.2685], ["H", 0.6667, 0.1667, 0.2685], ["H", 0.8333, 0.5, 0.2685], ["H", 0.0, 0.8333, 0.2685], ["H", 0.0, 0.3333, 0.2685], ["Ti", 0.1512, 0.546, 0.7818], ["Ti", 0.355, 0.7322, 0.7361], ["Be", 0.8427, 0.9793, 0.9515], ["O", 0.3436, 0.1741, 0.9595], ["O", 0.9776, 0.9825, 0.9637], ["Be", 0.7231, 0.26, 0.6764], ["Ti", 0.0961, 0.3197, 0.8419], ["O", 0.0104, 0.5752, 0.8063], ["Be", 0.8092, 0.5734, 0.7253], ["N", 0.6381, 0.6465, 0.9079], ["O", 0.5207, 0.5182, 0.6619], ["O", 0.1637, 0.9895, 0.7125], ["O", 0.2062, 0.7289, 0.7608], ["N", 0.9985, 0.363, 0.7695], ["Ti", 0.7067, 0.341, 0.9212], ["O", 0.8271, 0.6607, 0.9632], ["O", 0.5028, 0.4661, 0.7582], ["N", 0.6554, 0.812, 0.6654], ["O", 0.4937, 0.8466, 0.7627], ["O", 0.5507, 0.6434, 0.8086], ["O", 0.2527, 0.5216, 0.748], ["Ti", 0.4708, 0.5016, 0.8853], ["O", 0.2781, 0.3126, 0.846], ["O", 0.0677, 0.505, 0.8589], ["O", 0.485, 0.1085, 0.8446], ["O", 0.8274, 0.2068, 0.6624], ["O", 0.331, 0.1837, 0.6615], ["O", 0.7935, 0.6408, 0.8104], ["O", 0.7981, 0.2398, 0.9089], ["Ti", 0.8498, 0.3398, 0.7416], ["O", 0.8736, 0.5052, 0.9109], ["Be", 0.9978, 0.3344, 0.6754], ["Ti", 0.1087, 0.3063, 0.7411], ["O", 0.6698, 0.9908, 0.7138], ["Ti", 0.9174, 0.6583, 0.7845], ["O", 0.0225, 0.5415, 0.9625], ["Ti", 0.9941, 0.6887, 0.9342], ["Ti", 0.6129, 0.817, 0.7893], ["O", 0.4799, 0.0033, 0.6622], ["Be", 0.327, 0.9354, 0.949], ["O", 0.5016, 0.6642, 0.714], ["Ti", 0.3548, 0.1907, 0.9163], ["O", 0.3829, 0.6073, 0.8724], ["O", 0.1252, 0.2922, 0.6621], ["O", 0.2213, 0.8154, 0.8547], ["Be", 0.1785, 0.6013, 0.9432], ["N", 0.5389, 0.2998, 0.8976], ["Be", 0.8583, 0.9646, 0.8339], ["N", 0.0355, 0.0921, 0.8303], ["N", 0.7987, 0.4846, 0.7567], ["O", 0.8163, 0.9846, 0.915], ["Be", 0.6676, 0.5193, 0.6749], ["O", 0.03, 0.2665, 0.8806], ["O", 0.6935, 0.2505, 0.7111], ["Be", 0.6844, 0.6564, 0.8331], ["Be", 0.3672, 0.1694, 0.7863], ["Be", 0.9309, 0.4461, 0.8322], ["N", 0.3669, 0.8995, 0.7169], ["Be", 0.3389, 0.9102, 0.6795], ["O", 0.3163, 0.6583, 0.9626], ["Ti", 0.3531, 0.9492, 0.8259], ["O", 0.9928, 0.8594, 0.7707], ["O", 0.8343, 0.6674, 0.6621], ["N", 0.5565, 0.4866, 0.849], ["O", 0.8241, 0.1238, 0.9612], ["O", 0.1475, 0.4701, 0.9202], ["Be", 0.5439, 0.5519, 0.7279], ["Ti", 0.5897, 0.3164, 0.8486], ["Ti", 0.578, 0.073, 0.7316], ["O", 0.178, 0.8441, 0.6639], ["O", 0.8855, 0.8791, 0.7138], ["Ti", 0.2666, 0.9618, 0.7447], ["O", 0.411, 0.8097, 0.8211], ["Ti", 0.1743, 0.8829, 0.8903], ["N", 0.5161, 0.3138, 0.8043], ["O", 0.1571, 0.712, 0.9154], ["O", 0.4746, 0.9862, 0.9628], ["Ti", 0.9981, 0.8191, 0.6903], ["O", 0.499, 0.5018, 0.9642], ["N", 0.2581, 0.9976, 0.7954], ["O", 0.7764, 0.3933, 0.8468], ["O", 0.2155, 0.0793, 0.8807], ["O", 0.3544, 0.6607, 0.6636], ["N", 0.437, 0.1463, 0.7508], ["Ti", 0.1005, 0.0633, 0.7918], ["O", 0.2615, 0.246, 0.7864], ["Ti", 0.8693, 0.1658, 0.7878], ["O", 0.1681, 0.842, 0.9639], ["Ti", 0.9945, 0.4079, 0.8956], ["O", 0.6757, 0.3362, 0.9616], ["Be", 0.8027, 0.1164, 0.9256], ["O", 0.9653, 0.6775, 0.715], ["N", 0.7227, 0.1725, 0.7642], ["Ti", 0.8099, 0.8265, 0.8927], ["Ti", 0.2842, 0.6536, 0.8459], ["O", 0.7538, 0.9811, 0.81], ["N", 0.2378, 0.5053, 0.8161], ["O", 0.3262, 0.9933, 0.9166], ["O", 0.011, 0.4788, 0.6627], ["Be", 0.4884, 0.6512, 0.6754], ["Be", 0.8965, 0.9108, 0.7507], ["O", 0.1719, 0.3219, 0.9629], ["Ti", 0.6938, 0.8396, 0.7051], ["N", 0.9823, 0.1047, 0.7625], ["Be", 0.1792, 0.1466, 0.8539], ["O", 0.9878, 0.3162, 0.7125], ["O", 0.9253, 0.287, 0.8235], ["Ti", 0.1815, 0.1567, 0.6843], ["O", 0.7258, 0.8181, 0.7594], ["N", 0.9822, 0.8104, 0.905], ["O", 0.0215, 0.9976, 0.6625], ["O", 0.6845, 0.834, 0.9644], ["N", 0.7818, 0.8162, 0.8529], ["O", 0.3212, 0.3541, 0.9109], ["Be", 0.218, 0.3802, 0.9321], ["O", 0.6732, 0.3621, 0.6614], ["Ti", 0.6537, 0.6561, 0.9493], ["Ti", 0.4209, 0.4298, 0.8129], ["Ti", 0.5827, 0.3548, 0.7638], ["O", 0.6687, 0.5453, 0.7103], ["O", 0.2295, 0.2703, 0.7173]]}, "definitions": "The barrier for holes is the channel's valence edge less the insulator's, and that for electrons is the insulator's conduction edge less the channel's. By our own rule, the glass's valence edge passes over one filled level for every 20 anions, which in oxides usually puts it 0.2 to 0.7 eV under the highest, and with nitrogen can put it further. Its conduction edge passes over up to as many empty levels that are spread over fewer than ten atoms.", "run_times": ["r²SCAN and HSE06 on the channel's crystal (8 atoms): 8 s on 16 vCPUs (Intel Xeon).", "melt, quench and vibrations of the glass with PET-MAD, 6 runs (118 atoms): 3,501 to 4,304 s each on 4 vCPUs (AMD EPYC).", "r²SCAN relaxation of the glass in the DFT code, 6 runs (118 atoms): 172 to 465 s each on 16 vCPUs (AMD EPYC, Intel Xeon).", "levels of the glass in the DFT code, once with HSE06 and twice with dielectric-dependent PBE0, 6 runs (118 atoms): 264 to 665 s each on 16 vCPUs (AMD EPYC, Intel Xeon).", "melt and quench of the insulator on the channel with PET-MAD, 10 runs (289 atoms): 731 to 1,767 s each on 16 vCPUs (AMD EPYC, Intel Xeon).", "r²SCAN relaxation of the stack in the DFT code, 10 runs (385 atoms): 224 to 395 s each on 16 vCPUs (Intel Xeon)."]}